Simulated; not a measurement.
{"formula": "Y3Pt3Ga8", "space_group": "C2/m", "property": "relaxed structure and formation energy", "method": {"name": "r²SCAN", "program": "dft", "known_error": "On alloys and other crystals with few anions or none in our tests, it missed measured formation enthalpies by 0.05 eV per atom and volumes by 1.5% on average. Its competing phases and elements may have used any of our builds. Put on one zero, their energies agreed within 0.13 meV per atom in nine of ten, but about one magnetic run in fifty ended in another state."}, "notes": ["A learned potential took the relaxation's first steps, and DFT finished it. No distortion of lower symmetry was looked for, except any that an order of spins or orbitals brings, so the crystal may be unstable against one.", "The values with spin–orbit coupling rest on a further run, with no atom moved. All the others leave it out.", "The hull is built from a list of measured and predicted phases of these elements, in the same method. Most of those were relaxed by a learned potential and then loosely by DFT, which in a few left the potential's cell as it was.", "In our tests the cohesive energies of 22 transition metals missed by 0.4 eV per atom on average, and a compound carries its elements' errors in proportion.", "The states at the Fermi level are averaged over about 0.1 eV.", "A label such as Y1 counts that element's sites, in the structure's order.", "The formation energy is relative to hcp Y (ferromagnetic in r²SCAN, unlike the real metal; the moments lower that metal by about 40 meV per Y atom), fcc Pt and α-Ga.", "Our list of phases has no other structure of this formula, so none was compared."], "structure": {"cell": {"a": 15.609, "b": 4.301, "c": 9.269, "beta": 125.71}, "sites": [["Y", "2a", 0, 0, 0], ["Y", "4i", 0.2925, 0, 0.2914], ["Pt", "2c", 0, 0, 0.5], ["Pt", "4i", 0.3535, 0, 0.9939], ["Ga", "4i", 0.1415, 0, 0.4291], ["Ga", "4i", 0.1512, 0, 0.8685], ["Ga", "4i", 0.3433, 0, 0.713], ["Ga", "4i", 0.4995, 0, 0.3234]], "relaxed_in": "r²SCAN", "before_relaxation": {"source": "a calculated one from the Alexandria database", "space_group": "C2/m", "cell": {"a": 15.692, "b": 4.338, "c": 9.396, "beta": 125.95}, "sites": [["Y", "2a", 0, 0, 0], ["Y", "4i", 0.2928, 0, 0.2907], ["Pt", "2c", 0, 0, 0.5], ["Pt", "4i", 0.3535, 0, 0.9934], ["Ga", "4i", 0.1424, 0, 0.4301], ["Ga", "4i", 0.1506, 0, 0.8672], ["Ga", "4i", 0.3442, 0, 0.7152], ["Ga", "4i", 0.4998, 0, 0.3244]]}}, "values": {"formation_energy_eV_per_atom": -0.863, "energy_above_hull_meV_per_atom": 28, "cohesive_energy_eV_per_atom": 4.59, "band_gap_eV": 0.0, "states_at_fermi_level_per_eV_per_atom": 0.3, "unenhanced_sommerfeld_coefficient_mJ_per_K2_per_mol_of_atoms": 0.71, "density_g_per_cm3": 9.27, "volume_Å3_per_atom": 18.05, "magnetic_order": "none", "formation_energy_with_spin_orbit_eV_per_atom": -0.855, "band_gap_with_spin_orbit_eV": 0.0, "states_at_fermi_level_with_spin_orbit_per_eV_per_atom": 0.31, "dimensions_of_bonding": 3, "is_polar": false, "nearest_neighbours_Å": {"Pt–Ga": 2.51, "Ga–Ga": 2.6, "Y–Ga": 3.0, "Y–Pt": 3.12}, "neighbours": {"Y1": "4 Pt at 3.12 Å, 8 Ga (4 at 3.18 and 4 at 3.23 Å) and 2 Y at 3.71 Å [4 more Ga at 3.69 Å]", "Y2": "11 Ga at 3.00 to 3.51 Å, 5 Pt (2 at 3.13 and 3 at 3.40 Å) and 1 Y at 3.71 Å", "Pt1": "8 Ga (2 at 2.65, 4 at 2.70 and 2 at 2.80 Å) and 4 Y at 3.40 Å", "Pt2": "5 Ga at 2.51 to 2.65 Å and 4 Y (2 at 3.12 and 2 at 3.13 Å)", "Ga1": "5 Ga (2 at 2.60, 1 at 2.68 and 2 at 2.82 Å), 1 Pt at 2.65 Å and 4 Y (2 at 3.05, 1 at 3.23 and 1 at 3.27 Å)", "Ga2": "4 Pt (2 at 2.52, 1 at 2.65 and 1 at 2.80 Å), 2 Ga at 2.90 Å and 4 Y (2 at 3.02, 1 at 3.18 and 1 at 3.23 Å)", "Ga3": "1 Pt at 2.51 Å, 4 Ga (2 at 2.60, 1 at 2.67 and 1 at 2.68 Å) and 4 Y (2 at 3.00 and 2 at 3.18 Å)", "Ga4": "3 Pt (1 at 2.53 and 2 at 2.70 Å), 5 Ga (1 at 2.67, 2 at 2.82 and 2 at 2.90 Å) and 2 Y at 3.07 and 3.12 Å"}, "shortest_distances_of_other_pairs_Å": {"Pt–Pt": 3.94}, "lowest_mixture_of_other_formulas": [{"formula": "YPt2Ga4", "space_group": "Pnma", "share_of_atoms": 0.5, "formation_energy_eV_per_atom": -0.869, "structure_is_from": "Alexandria"}, {"formula": "YPtGa2", "space_group": "Cmcm", "share_of_atoms": 0.286, "formation_energy_eV_per_atom": -1.015, "structure_is_by_analogy": true}, {"formula": "YGa2", "space_group": "P6/mmm", "share_of_atoms": 0.214, "formation_energy_eV_per_atom": -0.773, "structure_is_from": "the Materials Project"}], "energy_above_that_mixture_meV_per_atom": 28}, "notes_on_the_results": {"notes": ["The relaxed crystal is itself among the listed phases, one from Alexandria.", "No lower state came from starting with parallel or opposed spins."]}, "run_times": {"relaxation_and_ground_state": ["The learned potential PET-MAD, first guess at the structure, which DFT may not use (14 atoms): 13 s on 4 vCPUs (AMD EPYC).", "r²SCAN single point, 5 runs (14 atoms): from 16 s (144 k-points, light settings) to 18 s (160 k-points, light settings) on 4 vCPUs (AMD EPYC), summing to 86 s.", "r²SCAN single point, 9 runs: from 11 s (14 atoms, 135 k-points, spin-polarised, light settings) to 35 s (28 atoms, 72 k-points, spin-polarised, light settings) on 16 vCPUs (AMD EPYC), summing to 3.1 min.", "r²SCAN relaxation, 2 runs (14 atoms): 18 s (144 k-points, 6 steps) and 22 s (400 k-points, 4 steps) on 16 vCPUs (AMD EPYC).", "r²SCAN single point with band energies (14 atoms, 189 k-points, bands at 270 k-points): 28 s on 16 vCPUs (AMD EPYC).", "r²SCAN single point with density of states (14 atoms, 108 k-points, 864-point k-mesh for the density of states): 23 s on 16 vCPUs (AMD EPYC).", "r²SCAN+SOC single point with density of states (14 atoms, 108 k-points, 864-point k-mesh for the density of states): 73 s on 16 vCPUs (AMD EPYC).", "Together these used 1.7 vCPU-hours."]}}